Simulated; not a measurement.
{"formula": "ZrNi4As2", "space_group": "P4_2/mnm", "property": "electric field gradients and quadrupole couplings", "method": {"name": "r²SCAN", "program": "our DFT code", "known_error": "In our tests on 74 crystals, none a known magnet or with a U, 83 quadrupole couplings lay typically 10% from the measured ones, but small ones can be far off, and in four salts with nearly degenerate d orbitals Fe's Mössbauer splittings were mostly 1.6 to 3 times too large."}, "notes": ["The gradients are for atoms at rest. Vzz is the tensor's principal value of largest size. A coupling is the size of eQVzz/h, for the isotope's tabulated quadrupole moment Q (Stone, IAEA, INDC(NDS)-0833, 2021).", "The gradient at Ni is less sure than the known error says. In our repeats of gradients over 0.3 × 10²¹ V/m² that passed our other checks, our DFT code's and VASP's sizes differed by over a quarter at 17 of 48 sites of Ni and 12 of 44 of Ir, against 4% of all others.", "The gradients are those of the magnetic state, whose order, uneven filling of the orbitals or slight distortion can give a site a gradient or an asymmetry that the structure's symmetry forbids. Where it makes a site's atoms differ, the largest is given. An NQR line leaves out the hyperfine field of that order, which would split it."], "caution": "Some of these results are doubtful; see the notes after them.", "structure": {"cell": {"a": 7.037, "c": 3.719}, "sites": [["Zr", "2a", 0, 0, 0], ["Ni", "8i", 0.1559, 0.5895, 0], ["As", "4f", 0.2829, 0.2829, 0]], "relaxed_in": "r²SCAN", "starting_structure": "a calculated one from the Materials Project"}, "values": {"sites": {"Zr": {"Vzz_1e21_V_per_m2": -2.78, "asymmetry": 0.14, "isotope": "91Zr", "quadrupole_coupling_size_MHz": 11.8, "highest_NQR_line_MHz": 3.54}, "Ni": {"Vzz_1e21_V_per_m2": -1.73, "asymmetry": 0.87, "isotope": "61Ni", "quadrupole_coupling_size_MHz": 6.76, "highest_NQR_line_MHz": 3.78}, "As": {"Vzz_1e21_V_per_m2": 3.85, "asymmetry": 0.41, "Vzz_axis": "at right angles to c", "isotope": "75As", "quadrupole_coupling_size_MHz": 29.0, "highest_NQR_line_MHz": 14.9}}}, "ground_state": {"method": "r²SCAN", "program": "our DFT code", "energy_above_hull_meV_per_atom": 0, "magnetic_order": "ferromagnetic", "kind_of_order_is_decided_in_this_method": false}, "notes_on_the_results": {"notes": ["By Löwdin's projections, As's p orbital along the axis of Vzz holds 1.28 electrons, and the two across it 1.33 each on average. These counts move charge from anions to cations, so they compare only between sites with like neighbours, and to about 0.03 electron. In our tests an imbalance of under 0.2 electron followed the gradient poorly.", "At Zr and Ni, a coarser mesh of k-points may change the gradient by up to a quarter, or by 0.04 × 10²¹ V/m² where it is small.", "Where the asymmetry is near 1, Vzz's sign and axis say little.", "The remaining notes are on the crystal's structure and ground state.", "The magnetic order is undecided, since the lowest states are too close to rank with confidence. DFT often gives a metal weak moments that the real one lacks, so this one's may not be real."]}, "run_times": {"this_property": ["Our DFT code, r²SCAN single point with electric field gradients, 2 runs (14 atoms, spin-polarised): 44 s (450 k-points) and 84 s (1,000 k-points) on 16 vCPUs (AMD EPYC).", "Our DFT code, r²SCAN single point (14 atoms, 450 k-points, spin-polarised): 47 s on 16 vCPUs (AMD EPYC).", "Together these used 47 vCPU-minutes."]}}